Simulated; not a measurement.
{"formula": "V2Ni9Si", "space_group": "P4/mmm", "property": "altermagnetism and spin splitting", "method": {"name": "r²SCAN", "program": "dft", "known_error": "Its classing of a given order agreed with a second analysis for all 137 antiferromagnets in our tests, so it is as sure as the calculated order and structure."}, "notes": ["The remaining notes are on the crystal's structure and ground state.", "r²SCAN can give a metal moments that are too large, or that the real one lacks, and can choose the wrong order."], "values": {"is_altermagnet": false, "largest_spin_moment_within_a_sphere_μB": 0.77}, "structure": {"cell": {"a": 3.504, "c": 10.51}, "sites": [["V", "2g", 0, 0, 0.33], ["Ni", "1c", 0.5, 0.5, 0], ["Ni", "2e", 0, 0.5, 0.5], ["Ni", "2h", 0.5, 0.5, 0.3319], ["Ni", "4i", 0, 0.5, 0.1642], ["Si", "1a", 0, 0, 0]], "relaxed_in": "r²SCAN", "starting_structure": "a calculated one from the Alexandria database"}, "ground_state": {"method": "r²SCAN", "program": "dft", "energy_above_hull_meV_per_atom": 35, "magnetic_order": "antiferromagnetic"}, "notes_on_the_results": {"notes": ["In the calculated order, spins are opposed in all of the V–V pairs at 3.50 Å and in all at 3.57 Å. The real crystal's pattern can be another.", "It isn't an altermagnet, since a translation takes one spin's atoms to the other's, which makes the two spins' bands the same at every k-point. None of the orders that were searched is one."]}}